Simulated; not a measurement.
{"formula": "C20H20CoN2O8", "space_group": "P-1", "property": "one free layer's structure and bands, and the energy to peel it off the crystal", "method": {"name": "r²SCAN+rVV10, with HSE06 for the gap that is marked so", "program": "dft", "known_error": "Layers with moments or a Hubbard U are all but untested against measurement, and in our tests of r²SCAN+rVV10 on others its exfoliation energies lay within the wide scatter of measurements for three crystals and 35% under the one measurement for a fourth, the gaps of 11 monolayers were on average a fifth narrower than tunnelling spectra give on a substrate (which itself narrows them), and the ionisation energies of three dichalcogenides were within 0.15 eV of the usual values on a substrate, so that with the narrow gaps their affinities came out 0.4 to 0.6 eV too large, while wide-gap BN's ionisation energy was 1.5 eV too small. Those tests were all without HSE06."}, "notes": ["Energies are for each Å² that the layer has in the crystal.", "The layers touch through hydrogen atoms and may be held by hydrogen bonds, which hold none of the crystals in our tests.", "The layer's values leave out spin–orbit coupling.", "The free layer keeps the order of spins that it has within the crystal, though the crystal as a whole is antiferromagnetic, and no other was tried.", "The shortest contact between the crystal's layers is H–O.", "The layer was relaxed with about 14 Å of vacuum between its images, keeping its symmetry, and wasn't tested for distortions or unstable vibrations.", "The space group and the ground state are the bulk crystal's, as are the sizes of the errors in the later notes, though their warnings about the method hold for the layer too.", "The remaining notes are on the crystal's structure and ground state.", "Without a U, the gap in r²SCAN+rVV10 of a compound with moments on an open d shell can be several times too narrow.", "r²SCAN+rVV10 can choose the wrong magnetic order, or give one to a crystal that really has none."], "caution": "Some of these results are doubtful; see the notes after them.", "structure": {"free_layer": {"layer_group_in_its_standard_setting": "p-1", "cell": {"a": 10.592, "b": 19.265, "gamma": 86.44}, "columns": ["element", "x", "y", "height_Å", "moment_within_its_sphere_μB"], "atoms": [["N", 0.9009, 0.9084, -0.09, 0.03], ["N", 0.5917, 0.5933, -0.017, -0.04], ["N", 0.4083, 0.4067, 0.017, -0.04], ["N", 0.0991, 0.0916, 0.09, 0.03], ["H", 0.3641, 0.8936, -2.856, 0.0], ["H", 0.2374, 0.8134, -2.699, 0.0], ["H", 0.4356, 0.4798, -2.576, 0.0], ["H", 0.0403, 0.0122, -2.432, 0.0], ["H", 0.8922, 0.002, -2.418, 0.0], ["H", 0.1238, 0.7075, -2.328, 0.0], ["H", 0.5813, 0.492, -2.325, 0.0], ["H", 0.8942, 0.37, -1.877, 0.0], ["H", 0.4195, 0.9587, -1.81, 0.0], ["H", 0.7339, 0.3061, -1.683, 0.0], ["H", 0.5573, 0.7531, -1.341, 0.0], ["H", 0.6208, 0.2, -1.312, 0.0], ["H", 0.1517, 0.3369, -1.245, 0.0], ["H", 0.455, 0.6413, -1.221, 0.0], ["H", 0.2618, 0.4464, -1.162, 0.0], ["H", 0.9435, 0.4407, -0.924, 0.0], ["H", 0.7279, 0.9587, -0.48, 0.0], ["H", 0.6091, 0.8521, -0.466, 0.0], ["H", 0.037, 0.2627, -0.331, 0.0], ["H", 0.9349, 0.1508, -0.315, 0.0], ["H", 0.0651, 0.8492, 0.315, 0.0], ["H", 0.963, 0.7373, 0.331, 0.0], ["H", 0.3909, 0.1479, 0.466, 0.0], ["H", 0.2721, 0.0413, 0.48, 0.0], ["H", 0.0565, 0.5593, 0.924, 0.0], ["H", 0.7382, 0.5536, 1.162, 0.0], ["H", 0.545, 0.3587, 1.221, 0.0], ["H", 0.8483, 0.6631, 1.245, 0.0], ["H", 0.3792, 0.8, 1.312, 0.0], ["H", 0.4427, 0.2469, 1.341, 0.0], ["H", 0.2661, 0.6939, 1.683, 0.0], ["H", 0.5805, 0.0413, 1.81, 0.0], ["H", 0.1058, 0.63, 1.877, 0.0], ["H", 0.4188, 0.508, 2.325, 0.0], ["H", 0.8762, 0.2925, 2.328, 0.0], ["H", 0.1078, 0.998, 2.418, 0.0], ["H", 0.9597, 0.9878, 2.432, 0.0], ["H", 0.5644, 0.5202, 2.576, 0.0], ["H", 0.7626, 0.1866, 2.699, 0.0], ["H", 0.6359, 0.1064, 2.856, 0.0], ["Co", 0.0, 0.0, 0.0, 2.6], ["Co", 0.5, 0.5, 0.0, -2.6], ["C", 0.3529, 0.9178, -1.87, 0.0], ["C", 0.2193, 0.9523, -1.742, 0.0], ["C", 0.2454, 0.7875, -1.741, 0.0], ["C", 0.1809, 0.7278, -1.538, 0.0], ["C", 0.7434, 0.4404, -1.165, 0.0], ["C", 0.873, 0.4018, -0.988, 0.0], ["C", 0.6004, 0.711, -0.75, 0.0], ["C", 0.7413, 0.2805, -0.721, 0.0], ["C", 0.3171, 0.8135, -0.707, 0.0], ["C", 0.5429, 0.6484, -0.701, 0.0], ["C", 0.2376, 0.3392, -0.666, 0.0], ["C", 0.2997, 0.4001, -0.646, 0.0], ["C", 0.6767, 0.2208, -0.516, 0.0], ["C", 0.776, 0.9081, -0.312, 0.0], ["C", 0.1864, 0.6937, -0.311, 0.0], ["C", 0.7105, 0.8482, -0.308, 0.0], ["C", 0.0939, 0.215, -0.17, 0.0], ["C", 0.0357, 0.1527, -0.148, 0.0], ["C", 0.7763, 0.7843, -0.061, -0.01], ["C", 0.7125, 0.7186, -0.048, 0.01], ["C", 0.2875, 0.2814, 0.048, 0.01], ["C", 0.2237, 0.2157, 0.061, -0.01], ["C", 0.9643, 0.8473, 0.148, 0.0], ["C", 0.9061, 0.7851, 0.17, 0.0], ["C", 0.2895, 0.1517, 0.308, 0.0], ["C", 0.8136, 0.3063, 0.311, 0.0], ["C", 0.224, 0.0919, 0.312, 0.0], ["C", 0.3233, 0.7792, 0.516, 0.0], ["C", 0.7003, 0.5999, 0.646, 0.0], ["C", 0.7624, 0.6608, 0.666, 0.0], ["C", 0.4571, 0.3516, 0.701, 0.0], ["C", 0.6829, 0.1865, 0.707, 0.0], ["C", 0.2587, 0.7195, 0.721, 0.0], ["C", 0.3997, 0.289, 0.75, 0.0], ["C", 0.127, 0.5982, 0.988, 0.0], ["C", 0.2566, 0.5596, 1.165, 0.0], ["C", 0.8192, 0.2722, 1.538, 0.0], ["C", 0.7546, 0.2125, 1.741, 0.0], ["C", 0.7807, 0.0477, 1.742, 0.0], ["C", 0.6471, 0.0822, 1.87, 0.0], ["O", 0.1764, 0.983, -2.761, 0.0], ["O", 0.7184, 0.4621, -2.319, 0.0], ["O", 0.4905, 0.5089, -2.095, -0.02], ["O", 0.9564, 0.0272, -1.989, 0.02], ["O", 0.3869, 0.8708, -0.822, 0.0], ["O", 0.1664, 0.9487, -0.615, 0.04], ["O", 0.114, 0.6376, -0.201, 0.0], ["O", 0.6751, 0.448, -0.135, -0.04], ["O", 0.3249, 0.552, 0.135, -0.04], ["O", 0.886, 0.3624, 0.201, 0.0], ["O", 0.8336, 0.0513, 0.615, 0.04], ["O", 0.6131, 0.1292, 0.822, 0.0], ["O", 0.0436, 0.9728, 1.989, 0.02], ["O", 0.5095, 0.4911, 2.095, -0.02], ["O", 0.2816, 0.5379, 2.319, 0.0], ["O", 0.8236, 0.017, 2.761, 0.0]], "relaxed_in": "r²SCAN+rVV10"}, "bulk_crystal": {"cell": {"a": 5.604, "b": 7.963, "c": 10.545, "alpha": 105.79, "beta": 96.35, "gamma": 98.38}, "sites": [["N", "2i", 0.0036, 0.1942, 0.1842], ["H", "2i", 0.1299, 0.7733, 0.3893], ["H", "2i", 0.1309, 0.9891, 0.6071], ["H", "2i", 0.2375, 0.5589, 0.2482], ["H", "2i", 0.2563, 0.2398, 0.945], ["H", "2i", 0.3188, 0.7344, 0.8786], ["H", "2i", 0.3305, 0.5173, 0.6673], ["H", "2i", 0.3267, 0.1441, 0.2674], ["H", "2i", 0.3406, 0.3512, 0.4884], ["H", "2i", 0.3846, 0.5436, 0.1064], ["H", "2i", 0.4511, 0.111, 0.9289], ["Co", "1a", 0, 0, 0], ["C", "2i", 0.0019, 0.4372, 0.4343], ["C", "2i", 0.1274, 0.7184, 0.1249], ["C", "2i", 0.1752, 0.7115, 0.795], ["C", "2i", 0.1818, 0.5903, 0.6739], ["C", "2i", 0.184, 0.2218, 0.2866], ["C", "2i", 0.1898, 0.3397, 0.4111], ["C", "2i", 0.2935, 0.8706, 0.4371], ["C", "2i", 0.2925, 0.9925, 0.5595], ["C", "2i", 0.3204, 0.6351, 0.1873], ["C", "2i", 0.5035, 0.8773, 0.3773], ["O", "2i", 0.0886, 0.36, 0.8964], ["O", "2i", 0.2055, 0.8607, 0.0975], ["O", "2i", 0.3257, 0.1493, 0.9815], ["O", "2i", 0.4698, 0.2399, 0.7394]], "relaxed_in": "r²SCAN+rVV10", "starting_structure": "a measured one from the Crystallography Open Database"}}, "values": {"exfoliation_energy_meV_per_Å2": null, "layer_band_gap_eV": null, "layer_spacing_in_the_crystal_Å": 4.21, "shortest_contact_between_layers_Å": 1.96}, "ground_state": {"method": "r²SCAN+rVV10", "program": "dft", "energy_above_hull_meV_per_atom": 193, "magnetic_order": "antiferromagnetic"}, "notes_on_the_results": {"notes": ["The state of the free layer is in doubt, since its cell was still changing at our limit on its steps. So the relaxed layer's figures are unreliable, and none is given as a value. Its structure is given as its runs left it.", "The layer changes its shape when it's freed, with atoms moving by up to 1.1 Å.", "Where the edges lie is less sure than the gap, since other valleys may come close.", "In HSE06, by the DFT code, at the same positions and without spin–orbit coupling, the layer's gap is 2.92 eV. The crystal's gap in HSE06 is 2.63 eV."]}, "run_times": {"this_property": ["r²SCAN+rVV10 single point, 14 runs (102 atoms, spin-polarised): from 73 s to 3.5 min (both of those: 42 k-points) on 16 vCPUs (AMD EPYC), summing to 29 min.", "r²SCAN+rVV10 relaxation in a fixed cell, 15 runs (102 atoms, spin-polarised): from 2.2 min (6 k-points, cell with vacuum, 10 steps) to 12 min (42 k-points, 15 steps) on 16 vCPUs (AMD EPYC), summing to 77 min.", "r²SCAN+rVV10 single point with band energies, 2 runs (102 atoms, 6 k-points, spin-polarised, cell with vacuum): 2.4 min (bands at 14 k-points) and 5.2 min (bands at 20 k-points) on 16 vCPUs (AMD EPYC).", "HSE06 single point (102 atoms, 2 k-points, spin-polarised, cell with vacuum): 3.0 min on 32 vCPUs (AMD EPYC).", "HSE06 single point with band energies (102 atoms, 8 k-points, bands at 3 k-points, spin-polarised): 2.1 min on 32 vCPUs (AMD EPYC).", "Together these used 33 vCPU-hours."]}}